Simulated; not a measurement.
{"formula": "RaLa2Fe2O7", "space_group": "I4/mmm", "property": "magnetic ground state among collinear orders", "method": {"name": "r²SCAN+U (U = 2.5 eV on Fe)", "program": "dft", "known_error": "On oxides and halides with a U in our tests, it told rightly whether a magnet has a net moment or is an antiferromagnet in 158 of 184, missed measured ordered moments by 0.3 μB on average, and gave an order to 10 of 11 that really have none."}, "notes": ["The moments are spins alone, and a site's is that within a sphere whose radius is about 0.4 of its atom's shortest bond.", "A label such as O2 counts that element's sites, in the structure's order.", "The values with spin–orbit coupling rest on a further run, with no atom moved and the spins started along c. All the others leave it out.", "Nearly all the compounds of Ra from which the hull is built are copies of like elements' compounds, so a missing competing phase is likelier than usual.", "In our tests on oxides, the gap in r²SCAN with a U missed measured ones by 0.5 eV on average, and was about as often too wide as too narrow."], "caution": "Some of these results are doubtful; see the notes after them.", "structure": {"cell": {"a": 3.977, "c": 20.769}, "sites": [["Ra", "2a", 0, 0, 0], ["La", "4e", 0, 0, 0.1825], ["Fe", "4e", 0, 0, 0.4026], ["O", "2b", 0, 0, 0.5], ["O", "4e", 0, 0, 0.2945], ["O", "8g", 0, 0.5, 0.1073]], "relaxed_in": "r²SCAN+U (U = 2.5 eV on Fe)", "starting_structure": "a guess, made by putting other elements into another crystal's structure, with its cell estimated from like compounds, by learned potentials and a fit to DFT's volumes"}, "values": {"magnetic_order": "antiferromagnetic", "kind_of_order_is_decided_in_this_method": true, "net_moment_μB_per_formula_unit": 0.0, "site_moments_μB": {"Fe": [3.89, -3.89], "O2": [0.06, -0.06]}, "with_spin_orbit": {"sizes_of_spin_moments_μB": {"Fe": 3.89}}, "without_it_on_the_same_k_points": {"sizes_of_spin_moments_μB": {"Fe": 3.89}}, "list_of_orders": [{"order": "the ground state's order (spins opposed in all of the Fe–Fe pairs at 4.00 Å, all at 4.08 Å and half at 6.90 Å)", "energy_meV_per_magnetic_atom": -248}, {"order": "spins opposed in all of the Fe–Fe pairs at 4.00 Å, none at 4.08 Å and half at 6.90 Å", "energy_meV_per_magnetic_atom": -201}, {"order": "spins opposed in half of the Fe–Fe pairs at 4.00 Å, all at 4.08 Å and half at 6.90 Å", "energy_meV_per_magnetic_atom": -160}, {"order": "spins opposed in half of the Fe–Fe pairs at 4.00 Å, none at 4.08 Å and half at 6.90 Å", "energy_meV_per_magnetic_atom": -107}, {"order": "parallel spins", "energy_meV_per_magnetic_atom": 0}]}, "ground_state": {"method": "r²SCAN+U", "program": "dft", "energy_above_hull_meV_per_atom": 0}, "notes_on_the_results": {"notes": ["By their coarse meshes of k-points, the list's energies can be several meV off.", "Spins are opposed in all of the Fe–Fe pairs at 3.98 Å and in all at 4.04 Å. The pairs that O bridges at over 140° are Fe–O–Fe at 3.98 Å (168°) and 4.04 Å (180°), all opposed.", "This is the lowest state found from nine collinear starts. The list's distances and energies, per Fe, are from rougher runs with fewer k-points, on the structure relaxed from parallel spins. With the two compared states relaxed and with the full k-points, this state lies 253 meV per Fe below parallel spins. The list leaves out further states, from −60 up."]}}